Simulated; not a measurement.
{"material": "amorphous Al₅₄La₃₁Si₁₅ oxide", "nominal_atomic_percent": {"Al": 20.97, "La": 12.04, "O": 61.17, "Si": 5.83}, "how_its_cells_were_made": "The learned potential PET-MAD-S 1.6 cooled 6 melts of about 101 atoms (starting temperature 3400 to 3900 K) at 75 to 86 K/ps, with its pressure corrected to DFT's, to 45% of their starting temperature, and then to 300 K in a few ps. VASP, in r²SCAN+rVV10 without spin, then relaxed each glass's atoms and volume at 0 K. Springs kept the hot anions from pairing. So fast a quench leaves more disorder than a real glass has, and the composition may really crystallise or unmix.", "cell": "Number 5 of 6. One cell's values scatter about the glass's.", "atoms_in_the_cell": {"Al": 22, "La": 12, "O": 63, "Si": 6}, "structure": {"method": "A learned potential's quench, last relaxed in r²SCAN+rVV10 by our DFT code.", "cubic_cell_side_angstrom": 11.056, "positions_angstrom": {"Al": [[4.44, 1.69, 4.14], [4.9, 0.7, 6.48], [10.55, 6.12, 1.53], [4.85, 8.62, 6.58], [10.42, 3.7, 3.49], [6.65, 8.98, 1.41], [2.88, 5.26, 7.3], [7.32, 3.89, 8.73], [4.63, 4.87, 4.44], [0.06, 8.78, 8.65], [9.4, 2.51, 8.5], [3.05, 2.14, 0.12], [9.2, 10.01, 2.94], [5.18, 3.37, 1.9], [5.81, 1.42, 10.87], [6.79, 0.61, 2.57], [6.1, 9.47, 9.39], [4.96, 6.4, 2.21], [3.12, 7.22, 4.83], [0.29, 1.26, 1.64], [2.99, 8.02, 8.41], [6.09, 8.73, 4.11]], "La": [[1.73, 3.0, 5.52], [8.69, 7.48, 10.18], [8.8, 0.04, 10.56], [8.6, 8.9, 6.33], [10.14, 5.38, 6.93], [5.28, 6.32, 9.71], [7.96, 2.23, 5.1], [8.24, 6.42, 3.55], [8.24, 3.74, 0.8], [0.99, 9.02, 0.72], [2.2, 5.08, 1.49], [2.3, 10.25, 5.41]], "O": [[7.71, 5.36, 9.62], [10.16, 7.12, 5.09], [5.88, 1.02, 5.08], [3.38, 0.48, 3.27], [5.76, 2.04, 2.89], [10.52, 10.78, 1.75], [0.74, 0.96, 6.25], [9.1, 0.4, 6.2], [1.69, 8.75, 9.25], [0.43, 2.42, 2.91], [10.54, 9.61, 4.23], [3.08, 9.53, 1.5], [6.02, 4.54, 5.6], [10.64, 3.6, 9.04], [6.39, 9.2, 5.88], [4.18, 2.16, 9.79], [0.11, 5.2, 2.93], [6.29, 0.07, 9.84], [2.94, 8.06, 6.64], [3.61, 6.21, 3.34], [1.96, 0.85, 1.0], [8.07, 2.53, 9.67], [4.17, 10.27, 6.88], [10.92, 9.8, 7.23], [10.5, 2.0, 0.19], [5.54, 6.88, 7.15], [5.98, 10.09, 2.65], [4.37, 0.8, 0.75], [10.31, 9.32, 10.13], [3.53, 5.66, 5.68], [5.49, 1.84, 7.62], [4.29, 8.59, 4.67], [10.49, 7.73, 2.54], [8.02, 8.76, 3.89], [7.25, 1.07, 0.93], [10.37, 3.55, 5.24], [3.32, 3.55, 7.59], [6.17, 7.61, 2.35], [7.67, 9.06, 8.67], [3.79, 3.36, 4.11], [5.6, 4.13, 8.67], [7.99, 6.27, 6.24], [1.26, 4.94, 6.79], [5.69, 4.84, 2.74], [8.69, 3.72, 3.11], [10.16, 0.96, 8.45], [1.56, 7.97, 4.29], [4.22, 6.11, 0.67], [10.65, 4.53, 0.44], [8.34, 9.43, 1.29], [6.01, 3.2, 0.36], [8.42, 3.45, 7.37], [1.74, 3.23, 10.64], [3.53, 3.23, 1.4], [8.33, 0.49, 3.41], [3.42, 1.31, 5.65], [3.15, 6.27, 8.7], [8.78, 6.12, 1.24], [0.82, 6.78, 0.58], [6.31, 8.4, 10.83], [10.15, 7.37, 8.26], [6.1, 6.81, 4.6], [4.66, 8.61, 8.74]], "Si": [[4.57, 2.9, 8.38], [10.51, 0.32, 6.97], [0.14, 3.35, 10.55], [3.31, 0.02, 1.73], [6.4, 6.08, 6.04], [11.01, 8.05, 4.07]]}}, "density": {"method": "The volume that VASP's r²SCAN+rVV10 gave after the learned potential's quench.", "known_error": "It was 4% from the measured density (root mean square) in 45 oxide glasses and dense films.", "g_per_cm3": 4.22}, "thermal_conductivity": {"method": "Calculated by the harmonic theory of Allen and Feldman, in r²SCAN+rVV10 without spin, by our plane-wave PAW DFT code. That relaxed the cell's atoms again at its volume, to 0.003 eV/Å, and found its force constants by perturbation theory, at 500 eV and Γ. They were interpolated to 4×4×4 wavevectors, with the long-ranged forces of the Born charges. A mode's diffusivity sums its couplings to the others by the heat flux, and we gave that sum's delta function a Gaussian's standard deviation of 1.2 meV, which is four spacings of the lower half of the modes. The modes have Bose–Einstein statistics, and the structure is frozen at every temperature. Anharmonicity, the long free paths of sound waves, any electrons' heat and a film's interfaces are left out.", "known_error": "It usually reads low, and it failed its check on films. For about 55 bulk oxide glasses at room temperature, it gave a median 0.8 of the measured value, and 0.65 to 1.1 for eight in ten. About a quarter of those were measured as diffusivities, which we multiplied by our own heat capacities. For 19 oxide and nitride films the median was 0.8 too, but that range was 0.5 to 1.6, and it predicted the changes between one laboratory's films no better than assuming none. In–Zn and In–Ga–Zn oxides read 0.45 to 0.75, and no oxide of Hf or Zr could be checked. Other temperatures are nearly unchecked, and the cold values can be much lower still, as Si₃N₄'s was at 100 K.", "at_300_k_w_per_m_k": 0.818, "along_x_y_and_z_at_300_k_w_per_m_k": [0.823, 0.845, 0.785], "by_temperature_w_per_m_k": {"100 K": 0.37, "150 K": 0.538, "200 K": 0.663, "250 K": 0.753, "300 K": 0.818, "400 K": 0.901, "500 K": 0.949, "600 K": 0.979}}, "dielectric_response": {"method": "Perturbation theory in r²SCAN+rVV10 by our DFT code, on a shifted 2×2×2 mesh, with the ions' part from the harmonic modes at Γ. One soft mode can dominate that part in a cell.", "known_error": "These weren't themselves checked against measurements. In 356 oxide cells both constants were a median 2% above those of a method in VASP, whose static constant erred by about 25% against measured oxides. That one was 1.6 to 1.8 times too high for five of nine films with much La or Zr, and only 0.4 to 0.6 of the four highest measured constants, those of Nb₂O₅, SrTa₂O₆, LaLuO₃ and a bismuth borate.", "electronic_dielectric_constant": 3.16, "static_dielectric_constant": 12.1, "mean_born_charges_e": {"Al": 2.73, "La": 3.96, "O": -2.01, "Si": 3.15}}, "run_times": ["r²SCAN+rVV10 relaxation, perturbation theory with a field and Allen–Feldman sums in our DFT code (103 atoms): 621 s on 16 vCPUs (AMD EPYC)."]}